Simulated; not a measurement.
{"material": "amorphous SiO₂/largely crystalline HfO₂ with an oxide layer of 50% Dy and 50% Ge", "family": "dipole layers between amorphous silica and largely crystalline hafnia", "design": {"dopant": "Ge", "codopant": "Dy", "share": 50}, "added_cations_1e14_per_cm2": {"Dy": 3.63, "Ge": 3.63}, "method": "Learned potentials made this structure. NEP89 quenched the two films, and PET-MAD relaxed them, and then, with every mass set to 25 u, melted the middle of the stack at 5000 K, held it at 3200 K for 4.5 ps, cooled it to 1400 K in 9 ps and then to 100 K, and relaxed it. r²SCAN in our DFT code at 500 eV (PAW, Γ point, dipole correction) then relaxed it for up to 12 steps, towards 0.12 eV/Å. Atoms tagged 0 stayed where the potentials put them, and those tagged 2 moved as one body. The undoped stacks' and crystalline oxides' values were calculated beforehand in our DFT code, with the same PAW files. A threshold shift is the vacuum step of a blank, which is the same stack with a layer of HfO₂, less this stack's. The learned potential is poor for open 4f shells, so it melted Y in place of Dy, and only the DFT relaxation tells the two apart. There Dy is trivalent, with its 4f electrons held in the core, so their levels are left out of the gap.", "check_against_measurements": "This method missed its check: for six elements, differences between mean shifts were 0.32 V off, where 0.25 was allowed and predicting no change gives 0.44. That supports a large change's direction, and not its size. The other quantities are unchecked. Measured with Dy alone, in other stacks: about −0.25 V from a 1 nm cap, of which an unknown share reached the interface (Van Elshocht et al., Journal of Vacuum Science and Technology B 27, 209, 2009). No measured shift was compared for Ge.", "limits": "There is no silicon channel, gate metal or fixed charge, and the layer was put at the interface by hand. The potentials have no explicit long-range electrostatics. PET-MAD's energies favour large dipoles more than r²SCAN's do, so it probably exaggerates differences between layers. The slab's free faces can set its gap. The melt's height is fixed by an assumed volume for each oxide, which the added thickness mostly repeats.", "note": "This is one small glass. Its step scatters from glass to glass by 0.6 to 1.2 V, depending on the layer, so only the mean of many is a prediction. A state's shares are as our DFT code divides it among the atoms, and another division would give other shares.", "caution": "Some of these results are doubtful; see the notes after them.", "zero_of_the_shifts": "The blank only adds HfO₂ to HfO₂, which should shift nothing, yet its vacuum step lies 0.26 ± 0.05 V from that of the stack with no layer, for an unknown cause. So the zero of these shifts is unsure by about that much, and those from the blank were mostly more negative than the measured ones. This layer's mean shift is negative from the blank and positive from the stack with no layer, so the calculation doesn't show which way it moves a threshold.", "threshold_shift_of_all_cells_V": {"mean": -0.188, "standard_error": 0.068, "cells": 127, "mean_from_the_stack_with_no_layer": 0.074}, "r2SCAN": {"vacuum_step_hafnia_less_silica_eV": -1.376, "slab_gap_eV": 4.011, "highest_filled_state_shares": {"O": 0.93, "Si": 0.0, "Hf": 0.04, "Ge": 0.0, "Dy": 0.02}, "lowest_empty_state_shares": {"O": 0.63, "Si": 0.04, "Hf": 0.06, "Ge": 0.21, "Dy": 0.06}, "threshold_shift_V": 0.41, "largest_force_left_eV_per_angstrom": 0.108, "dopants": {"Dy": {"effective_coordination_number": 5.19, "oxygen_bond_angstrom": 2.25, "share_of_its_oxygens_on_Si": 0.57, "share_of_its_oxygens_on_Hf": 0.48}, "Ge": {"effective_coordination_number": 4.32, "oxygen_bond_angstrom": 1.779, "share_of_its_oxygens_on_Si": 0.43, "share_of_its_oxygens_on_Hf": 0.36}}, "Si_O_Si_bridges": 41, "oxygens_on_one_Si": 14, "O_O_bonds": 0}, "HSE06_on_that_structure": {"vacuum_step_hafnia_less_silica_eV": -1.461, "slab_gap_eV": 5.052}, "structure_from_the_learned_potentials": {"cell_angstrom": [10.5, 10.5, 29.0], "elements": "O Si Si Si O O O Si O O O O O O O Si O O Si Si O O Si O O Si O O Si O Si O Si O Si O O O Si O O O O O Si Si O O O Si O O O O Si O O Si O O O O O Si O Si O Si Si Si O O O O Hf O O O Hf Hf O Hf O Hf Hf O O Hf O O O O Hf O O O O Hf Hf O O O Hf O O Hf O O O O Hf O Hf Hf O O Hf Hf Hf O O O O O O O O O Hf O O Hf Hf Hf Hf O O O O Hf O O O O O O Ge O Dy O Dy O Ge O O O Dy Ge Dy O O O O Ge O O", "tags": "0001010110010101001110110111000101111000000100001001010101111010110001011212121111122222121211121222222211212221121212112122121111212212112221111111111111111111111111", "positions_angstrom": [[7.743, 0.365, 5.641], [9.655, 6.299, 8.26], [7.18, 1.645, 6.516], [9.11, 6.094, 11.356], [1.966, 5.513, 5.843], [2.509, 3.793, 9.733], [10.245, 7.582, 7.475], [2.276, 9.293, 10.434], [9.574, 2.804, 13.648], [6.762, 8.245, 5.447], [7.498, 1.3, 8.094], [9.874, 0.13, 10.511], [8.402, 5.485, 7.609], [3.657, 8.56, 10.88], [0.429, 5.288, 8.182], [8.547, 2.553, 14.91], [3.124, 0.401, 6.868], [3.268, 7.054, 7.606], [0.667, 7.959, 12.756], [2.969, 4.312, 11.206], [7.614, 6.666, 11.644], [9.973, 4.476, 5.89], [4.079, 6.994, 11.013], [1.578, 7.947, 16.15], [5.882, 6.712, 7.434], [6.923, 9.964, 13.651], [8.266, 10.128, 12.706], [7.304, 10.24, 10.216], [1.796, 0.036, 7.738], [5.55, 1.588, 6.317], [4.544, 6.226, 8.192], [1.153, 8.469, 11.292], [3.195, 3.532, 8.284], [9.388, 6.564, 9.832], [9.502, 2.951, 11.984], [9.187, 4.483, 11.578], [6.925, 5.541, 14.09], [1.057, 1.199, 8.632], [6.973, 10.341, 8.643], [4.412, 6.795, 5.307], [4.245, 4.676, 7.81], [9.366, 8.758, 5.455], [4.045, 2.17, 8.393], [2.685, 3.929, 16.166], [7.913, 9.271, 6.036], [8.308, 4.665, 6.212], [7.144, 5.593, 5.408], [2.264, 9.379, 8.783], [2.847, 5.974, 11.074], [2.872, 6.86, 6.028], [5.365, 10.351, 8.285], [4.926, 6.569, 9.714], [7.734, 9.245, 7.684], [2.013, 0.346, 10.875], [6.051, 6.814, 5.822], [0.3, 2.43, 11.119], [7.751, 3.126, 6.186], [8.428, 0.344, 11.236], [6.984, 10.243, 15.292], [1.948, 7.217, 13.591], [3.876, 6.942, 15.238], [1.903, 3.441, 7.272], [10.106, 6.777, 12.441], [0.908, 4.65, 6.749], [2.09, 4.1, 12.551], [2.637, 7.921, 14.932], [0.64, 10.018, 6.766], [0.274, 8.526, 6.275], [4.538, 0.976, 7.435], [0.692, 1.098, 10.256], [1.712, 7.989, 5.637], [8.282, 1.956, 11.505], [8.651, 5.856, 17.997], [2.306, 5.846, 21.871], [10.237, 2.318, 19.59], [10.279, 2.35, 21.665], [5.739, 0.219, 12.922], [2.307, 9.346, 21.874], [5.101, 2.251, 19.556], [4.72, 5.897, 19.605], [5.663, 3.966, 16.598], [7.357, 4.21, 18.112], [0.941, 9.465, 18.079], [3.773, 9.345, 23.272], [6.437, 0.602, 22.17], [7.552, 2.353, 21.872], [5.024, 5.851, 21.688], [6.437, 7.6, 22.17], [8.886, 9.203, 17.531], [5.068, 0.599, 23.644], [6.714, 2.115, 18.039], [7.883, 4.102, 23.688], [10.012, 9.394, 19.492], [6.261, 3.97, 19.956], [8.961, 3.824, 19.323], [7.55, 9.351, 21.875], [3.542, 9.313, 17.83], [3.772, 2.344, 23.272], [9.029, 2.35, 23.252], [10.322, 7.6, 23.619], [7.881, 0.603, 23.687], [10.278, 5.849, 21.665], [3.772, 5.845, 23.27], [5.024, 9.35, 21.689], [3.404, 5.947, 18.021], [2.275, 0.587, 18.277], [2.624, 7.594, 23.688], [8.967, 7.682, 19.708], [2.625, 4.095, 23.688], [5.068, 7.596, 23.645], [1.193, 0.595, 22.153], [6.184, 5.847, 18.289], [2.22, 7.612, 18.296], [1.193, 4.095, 22.15], [3.667, 0.633, 19.713], [2.624, 0.594, 23.693], [10.045, 5.844, 19.484], [9.029, 5.849, 23.252], [2.256, 4.203, 18.32], [0.926, 4.141, 20.021], [10.323, 4.097, 23.621], [6.245, 9.515, 17.925], [10.32, 0.6, 23.62], [5.068, 4.098, 23.646], [3.781, 2.325, 17.856], [5.025, 2.352, 21.689], [6.147, 0.566, 20.109], [2.803, 1.428, 13.383], [4.881, 9.402, 19.551], [6.193, 7.722, 19.971], [2.307, 2.344, 21.874], [7.46, 7.524, 18.218], [1.192, 7.596, 22.15], [9.028, 9.349, 23.252], [7.649, 0.435, 17.37], [7.552, 5.85, 21.873], [6.925, 7.414, 16.364], [9.02, 0.754, 18.991], [7.883, 7.6, 23.687], [6.437, 4.101, 22.171], [10.278, 9.35, 21.665], [0.947, 5.825, 18.063], [0.942, 0.556, 20.023], [4.42, 1.348, 15.503], [1.737, 0.545, 16.112], [3.704, 4.065, 19.723], [6.526, 6.797, 12.966], [8.142, 3.834, 15.927], [5.407, 8.653, 15.923], [0.948, 7.623, 19.94], [10.494, 9.622, 15.931], [6.548, 8.344, 13.773], [6.454, 4.138, 14.978], [3.654, 7.689, 19.799], [3.376, 9.36, 14.646], [8.974, 1.306, 15.885], [4.81, 2.122, 12.865], [2.926, 0.581, 14.832], [2.852, 5.08, 14.223], [0.219, 9.036, 13.862], [4.887, 6.702, 12.398], [4.686, 3.808, 14.405], [1.146, 2.365, 18.157], [4.191, 2.975, 16.207], [7.005, 2.583, 14.204], [4.438, 3.697, 11.466]]}, "structure_after_r2SCAN": {"cell_angstrom": [10.5, 10.5, 29.0], "elements": "O Si Si Si O O O Si O O O O O O O Si O O Si Si O O Si O O Si O O Si O Si O Si O Si O O O Si O O O O O Si Si O O O Si O O O O Si O O Si O O O O O Si O Si O Si Si Si O O O O Hf O O O Hf Hf O Hf O Hf Hf O O Hf O O O O Hf O O O O Hf Hf O O O Hf O O Hf O O O O Hf O Hf Hf O O Hf Hf Hf O O O O O O O O O Hf O O Hf Hf Hf Hf O O O O Hf O O O O O O Ge O Dy O Dy O Ge O O O Dy Ge Dy O O O O Ge O O", "tags": "0001010110010101001110110111000101111000000100001001010101111010110001011212121111122222121211121222222211212221121212112122121111212212112221111111111111111111111111", "positions_angstrom": [[7.743, 0.365, 5.641], [9.655, 6.299, 8.26], [7.18, 1.645, 6.516], [9.041, 6.162, 11.3], [1.966, 5.513, 5.843], [2.446, 3.774, 9.692], [10.245, 7.582, 7.475], [2.262, 9.306, 10.41], [9.697, 2.869, 13.472], [6.762, 8.245, 5.447], [7.498, 1.3, 8.094], [9.884, 0.168, 10.454], [8.402, 5.485, 7.609], [3.644, 8.609, 10.91], [0.429, 5.288, 8.182], [8.67, 2.65, 14.716], [3.124, 0.401, 6.868], [3.268, 7.054, 7.606], [0.638, 7.995, 12.596], [2.848, 4.424, 11.112], [7.532, 6.734, 11.511], [9.973, 4.476, 5.89], [4.035, 7.034, 10.955], [1.64, 8.144, 15.873], [5.882, 6.712, 7.434], [6.942, 10.084, 13.468], [8.348, 10.205, 12.638], [7.318, 10.244, 10.203], [1.796, 0.036, 7.738], [5.55, 1.588, 6.317], [4.544, 6.226, 8.192], [1.084, 8.436, 11.107], [3.195, 3.532, 8.284], [9.375, 6.631, 9.799], [9.521, 3.029, 11.836], [9.128, 4.549, 11.473], [7.047, 5.708, 13.97], [1.057, 1.199, 8.632], [6.973, 10.341, 8.643], [4.412, 6.795, 5.307], [4.245, 4.676, 7.81], [9.366, 8.758, 5.455], [4.045, 2.17, 8.393], [2.844, 4.088, 15.851], [7.913, 9.271, 6.036], [8.308, 4.665, 6.212], [7.144, 5.593, 5.408], [2.264, 9.379, 8.783], [2.759, 6.075, 10.874], [2.872, 6.86, 6.028], [5.365, 10.351, 8.285], [4.942, 6.622, 9.698], [7.734, 9.245, 7.684], [1.988, 0.343, 10.882], [6.051, 6.814, 5.822], [0.312, 2.498, 10.995], [7.751, 3.126, 6.186], [8.451, 0.407, 11.167], [7.005, 10.399, 15.083], [1.974, 7.303, 13.368], [3.925, 7.17, 15.019], [1.903, 3.441, 7.272], [10.012, 6.853, 12.399], [0.908, 4.65, 6.749], [1.961, 4.301, 12.446], [2.67, 8.1, 14.642], [0.64, 10.018, 6.766], [0.274, 8.526, 6.275], [4.538, 0.976, 7.435], [0.702, 1.12, 10.232], [1.712, 7.989, 5.637], [8.291, 2.026, 11.38], [8.779, 6.016, 17.662], [2.468, 5.999, 21.528], [10.392, 2.471, 19.256], [10.441, 2.504, 21.322], [5.838, 0.361, 12.652], [2.469, 9.5, 21.531], [5.246, 2.394, 19.223], [4.851, 6.056, 19.272], [5.788, 4.073, 16.361], [7.506, 4.358, 17.831], [1.065, 9.644, 17.762], [3.934, 9.498, 22.928], [6.599, 0.755, 21.826], [7.714, 2.506, 21.529], [5.186, 6.004, 21.344], [6.599, 7.753, 21.827], [8.989, 9.335, 17.245], [5.229, 0.752, 23.301], [6.859, 2.264, 17.75], [8.045, 4.255, 23.345], [10.147, 9.532, 19.178], [6.417, 4.11, 19.645], [9.127, 3.995, 19.011], [7.711, 9.505, 21.532], [3.676, 9.466, 17.469], [3.934, 2.498, 22.928], [9.191, 2.503, 22.909], [10.483, 7.754, 23.276], [8.043, 0.756, 23.344], [10.44, 6.002, 21.321], [3.933, 5.998, 22.926], [5.186, 9.504, 21.345], [3.531, 6.109, 17.698], [2.407, 0.752, 17.946], [2.786, 7.748, 23.345], [9.111, 7.822, 19.394], [2.786, 4.248, 23.344], [5.23, 7.75, 23.302], [1.354, 0.748, 21.809], [6.319, 5.977, 17.98], [2.343, 7.766, 17.948], [1.354, 4.248, 21.807], [3.806, 0.771, 19.386], [2.786, 0.748, 23.349], [10.182, 6.001, 19.143], [9.191, 6.002, 22.909], [2.393, 4.365, 17.978], [1.091, 4.294, 19.679], [10.485, 4.25, 23.277], [6.346, 9.673, 17.654], [10.482, 0.753, 23.277], [5.23, 4.252, 23.303], [3.914, 2.417, 17.526], [5.187, 2.505, 21.346], [6.303, 0.715, 19.772], [2.941, 1.67, 13.056], [5.0, 9.552, 19.239], [6.325, 7.865, 19.642], [2.469, 2.497, 21.531], [7.574, 7.668, 17.884], [1.354, 7.749, 21.807], [9.19, 9.503, 22.909], [7.752, 0.564, 17.134], [7.713, 6.004, 21.53], [6.903, 7.604, 16.085], [9.167, 0.902, 18.699], [8.044, 7.753, 23.343], [6.599, 4.254, 21.827], [10.439, 9.503, 21.322], [1.071, 5.976, 17.714], [1.101, 0.73, 19.689], [4.516, 1.473, 15.163], [1.83, 0.732, 15.779], [3.865, 4.202, 19.35], [6.475, 6.904, 12.857], [8.298, 3.945, 15.712], [5.376, 8.892, 15.72], [1.092, 7.779, 19.594], [10.574, 9.82, 15.658], [6.45, 8.495, 13.546], [6.604, 4.251, 14.769], [3.781, 7.853, 19.456], [3.388, 9.532, 14.28], [9.09, 1.391, 15.662], [4.974, 2.288, 12.627], [2.991, 0.763, 14.475], [3.097, 5.267, 13.939], [0.286, 9.163, 13.632], [4.805, 6.656, 12.364], [4.868, 3.937, 14.164], [1.275, 2.525, 17.804], [4.321, 3.094, 15.903], [7.144, 2.7, 13.996], [4.359, 3.937, 11.392]]}, "notes_on_the_results": {"known_limit": "Where our DFT code holds a lanthanide's 4f shell in the core, it uses pslibrary's PAW files with an added f projector. That projector was set by agreement with VASP, so a repeat in VASP isn't wholly independent. "}, "run_times": ["melt and quench of 2 cells with the learned potential PET-MAD, 64 runs (166 atoms): 1,964 to 5,375 s each on 4 vCPUs (AMD EPYC, Intel Xeon).", "r²SCAN relaxation in our DFT code, 128 runs (166 atoms): 105 to 1,311 s each on 16 vCPUs (AMD EPYC, Intel Xeon).", "HSE06 single point in our DFT code, 4 runs (166 atoms): 472 to 553 s each on 16 vCPUs (AMD EPYC)."]}